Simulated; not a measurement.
{"formula": "Ti2N", "space_group": "P-3m1", "property": "optical response and colour of a metal", "method": {"name": "r²SCAN", "program": "dft", "known_error": "In our tests on 21 metals, its reflectance near 633 nm missed the measured one by 4 percentage points in the median, but by 19 to 28 in copper, TiN and AuAl₂, and in an earlier test by 38 in VN."}, "notes": ["The spectrum is that of independent particles, without local fields or spin–orbit coupling. The free electrons' damping isn't calculated, but taken as 0.1 eV. The transitions between bands are smeared by 0.1 eV, and their lifetimes, which would smooth peaks and dips, are left out.", "A reflectance is a flat surface's at normal incidence, and the colour is that of its mirror reflection in daylight. They and ε are means over polarisations. The film is free-standing and has that mean ε, and the sunlight is AM1.5G. The sphere is far smaller than the wavelength, and a value for a range is a mean over photon energy.", "These are the figures of the magnetic order that is given, and can change much with that order. The plasma energy and colour can be far off if the moments are false.", "The lowest plasmon is taken as the first energy at which ε₁ rises through zero with an ε₂ under 2, or under 5 if that zero is sharp. The strongest peak of energy loss can lie far higher. Over 8 eV ε₁ often grazes zero, so the plasmon can be many eV wide, and another zero could have counted. Its energy hasn't been tested against measurement."], "caution": "The crystal's structure or ground state is in some doubt; see the notes after the results.", "structure": {"cell": {"a": 2.989, "c": 4.78}, "sites": [["Ti", "2d", "1/3", "2/3", 0.2461], ["N", "1a", 0, 0, 0]], "relaxed_in": "r²SCAN", "starting_structure": "a calculated one from the Alexandria database"}, "values": {"unscreened_plasma_energy_of_free_electrons_eV": 3.68, "polarisation_of_plasmon_and_onset": "none, as they are those of the mean ε", "lowest_plasmon_eV": 16.28, "interband_onset_eV": null, "reflectance_percent": {"450 nm": 45, "550 nm": 49, "633 nm": 52, "650 nm": 52}, "permittivity_at_633_nm": {"ε1": 2.7, "ε2": 21}, "interband_ε2": {"0.5 eV": 24, "0.75 eV": 27, "1 eV": 29, "1.25 eV": 21, "1.5 eV": 22, "2 eV": 20, "3 eV": 12, "5 eV": 9.2}, "colour_CIELAB": {"L*": 76, "a*": 1, "b*": 5, "C*": 5}, "sunlight_absorbed_by_an_opaque_piece_percent": 48, "daylight_through_a_10_nm_film_percent": 26, "width_of_hyperbolic_range_eV": 0.0, "absorption_of_a_small_sphere_in_water_um2_per_um3": {"400 to 700 nm": 16, "700 to 1350 nm": 5.3}, "mean_interband_ε2_from_800_to_2500_nm": 25}, "ground_state": {"method": "r²SCAN", "program": "dft", "energy_above_hull_meV_per_atom": 31, "magnetic_order": "ferromagnetic", "kind_of_order_is_decided_in_this_method": false}, "notes_on_the_results": {"notes": ["The mean ε₁ first rises through zero at 0.62 eV, but with an ε₂ of 34 that is too damped to count as a plasmon. The lowest zero that is sharp, or has little loss, is the plasmon at 16.28 eV.", "Up to 8 eV, the mean ε₂ of the transitions between bands has a local peak of 28 at 0.7 eV. It is already over 1 at 0.3 eV, the lowest energy that is looked at, so no onset is given. A clear window, in which it stays under 1 just above the plasmon, is looked for only where the plasmon lies under 5 eV.", "The absorption of a small sphere of it in water has no strong, clear peak between 0.5 and 5 eV, but rises to 57 μm² per μm³ by 5 eV. The sphere's plasmon needs ε₁ near −3.5 and a small ε₂.", "From 6.91 eV to 7.77 eV, ε₁ is negative for one polarisation and positive for another, and that is the widest of several such stretches. But to count as hyperbolic it has to be larger in size than ε₂ in both, and no such range is 0.05 eV wide. Within that stretch it comes nearest at 7.08 eV, where ε is −0.52 + 4.1i across c and 0.51 + 5.1i along c.", "The remaining notes are on the crystal's structure and ground state.", "The crystal lies 31 meV per atom above another structure of this formula, a measured one (COD 1100031) in space group P4_2/mnm.", "The magnetic order is undecided, since the lowest states are too close to rank with confidence. DFT often gives a metal weak moments that the real one lacks, so this one's may not be real."]}, "run_times": {"this_property": ["r²SCAN single point with independent-particle optics (3 atoms, 6,776 k-points, 23 empty bands, spin-polarised): 16 min on 4 vCPUs (AMD EPYC)."]}}